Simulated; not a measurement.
{"formula": "SrIr", "space_group": "Cmcm", "property": "plasma frequency and Fermi velocity", "method": {"name": "r²SCAN", "program": "The DFT code and BoltzTraP2 26.3.1", "known_error": "In our tests on 28 metals, its plasma frequencies missed the measured ones by 13% in the median and were mostly too high, most of all in the magnets Fe and FeSn, at 1.7 and 2.6 times the measured."}, "notes": ["BoltzTraP2 interpolated the bands from 754 irreducible k-points. The sums over the Fermi surface are at 300 K, without spin–orbit coupling. The plasma frequency is Drude's, unscreened. All electrons are taken to have one mean free path λ, which isn't calculated. Correlations that make electrons heavier are left out."], "caution": "The crystal's structure or ground state is in some doubt; see the notes after the results.", "structure": {"cell": {"a": 4.799, "b": 10.291, "c": 4.523}, "sites": [["Sr", "4c", 0, 0.1462, 0.25], ["Ir", "4c", 0, 0.4618, 0.25]], "relaxed_in": "r²SCAN", "starting_structure": "a calculated one, made by putting other elements into a structure from the Materials Project or the Crystallography Open Database and relaxing it with the learned potential PET-OMat"}, "values": {"plasma_frequency_eV": 3.5, "rms_fermi_velocity_1e5_m_per_s": 5.5, "resistivity_times_mean_free_path_1e-16_ohm_m2": 22.4, "lowest_plasma_frequency_eV": 2.79, "highest_plasma_frequency_eV": 4.38, "resistivity_times_mean_free_path_along_best_axis_1e-16_ohm_m2": 14.7, "resistivity_times_mean_free_path_along_worst_axis_1e-16_ohm_m2": 36.2}, "ground_state": {"method": "r²SCAN", "program": "dft", "energy_above_hull_meV_per_atom": 27, "magnetic_order": "none"}, "notes_on_the_results": {"notes": ["The plasma frequency is 4.38 eV along c, 3.11 along b and 2.79 along a, with a root mean square of 3.50. On their own k-mesh, these sums have 0.43 states per eV and atom at the Fermi level.", "The resistivity times λ is 14.7 × 10⁻¹⁶ Ω m² along c, 26.3 along b and 36.2 along a, with a harmonic mean of 22.4.", "The remaining notes are on the crystal's structure and ground state.", "The crystal lies 27 meV per atom above another structure of this formula, one built by analogy with a form of CaIr, in space group P6_3/mmc."]}, "run_times": {"this_property": ["r²SCAN single point with band energies, 4 runs (4 atoms, 420 k-points): from 12 s (bands at 117 k-points) to 21 s (bands at 320 k-points) on 4 vCPUs (AMD EPYC), summing to 65 s.", "r²SCAN single point with band energies (4 atoms, 420 k-points, bands at 754 k-points): 8 s on 16 vCPUs (Intel Xeon).", "BoltzTraP2, band interpolation and Boltzmann transport, 3 runs (4 atoms, 2 bands): from 4 s (117 irreducible k-points) to 6 s (754 irreducible k-points) on 4 vCPUs (Intel Xeon), summing to 14 s.", "Together these used 7.4 vCPU-minutes."]}}